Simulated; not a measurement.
{"formula": "Li4NiPdO6", "space_group": "C2", "property": "orbital make-up of the electronic states", "method": {"name": "r²SCAN+U (U = 2.4 eV on Ni), with Löwdin's projections of the states", "program": "our DFT code", "known_error": "In our tests on eleven compounds of Cr to Ni, VASP's U, which acts on other orbitals than our DFT code's, gave the d states 1 to 9 points more of the valence edge, in one made the lowest empty state another band's, and moved the d states' centre up by up to 0.4 eV and the anion's p down by up to 0.6 in the five where those were compared, while another choice of orbitals often changes a share by 10 to 60% of itself."}, "notes": ["Our DFT code projects the states on free atoms' orbitals, made orthogonal by Löwdin's method, and our own script averages over energy, so counts and shares are approximate.", "A shell's centre is the mean energy of the middle 80% of its filled states, over all its element's atoms, and its marks are the means around their 10% and 90% points. Its count includes its share of the bonds, so a formally empty shell has one too.", "What a shell has below the lowest energy that is counted, as in the 2s bands of N, O and F, is left out, so its count can be short.", "Energies are from the valence-band top, and states are counted down to −12 eV. A shell may have gaps between its marks, so its centre is a mean and needn't be a level. Weight in a distant band can pull a mark far out, and the centre too.", "The U lowers the filled states of the shell that it acts on and raises the empty ones, so these figures depend on its size.", "The shares of the highest filled and the lowest empty state are means over any states that are degenerate with them. Those within 0.3 eV can differ, since a flatter band nearby can outweigh that state.", "The rest of the states lies in shells that aren't named, such as most elements' outer s, or in no orbital, as between the atoms. Most metals' empty p shells aren't projected on, so their neighbours' counts and shares take in part of that weight.", "The remaining notes are on the crystal's structure and ground state.", "In a compound of low-spin Fe, Co or Ni without moments, the gap in r²SCAN+U can be too wide as well as too narrow."], "values": {"filled_shells": {"Ni 3d": {"electrons_per_atom": 8.0, "centre_eV": -3.87, "lower_mark_eV": -5.8, "upper_mark_eV": -1.5}, "Pd 4d": {"electrons_per_atom": 7.9, "centre_eV": -3.76, "lower_mark_eV": -6.0, "upper_mark_eV": -0.5}, "O 2p": {"electrons_per_atom": 5.0, "centre_eV": -2.76, "lower_mark_eV": -5.6, "upper_mark_eV": -0.6}}, "shares_within_0.3_eV_of_the_valence_band_top_percent": {"O 2p": 70, "Pd 4d": 26, "Ni 3d": 2, "the rest": 2}, "shares_within_0.3_eV_of_the_conduction_band_bottom_percent": {"Ni 3d": 45, "O 2p": 43, "Pd 4d": 5, "the rest": 7}, "shares_of_the_highest_filled_state_percent": {"O 2p": 71, "Pd 4d": 25, "Ni 3d": 2, "the rest": 2}, "shares_of_the_lowest_empty_state_percent": {"Ni 3d": 46, "O 2p": 37, "Pd 4d": 7, "the rest": 10}}, "structure": {"cell": {"a": 4.979, "b": 8.624, "c": 5, "beta": 109.42}, "sites": [["Li", "2a", 0, 0, 0], ["Li", "2a", 0, 0.3283, 0], ["Li", "2a", 0, 0.6749, 0], ["Li", "2b", 0, 0.1664, 0.5], ["Ni", "2b", 0, 0.8334, 0.5], ["Pd", "2b", 0, 0.5001, 0.5], ["O", "4c", 0.2248, 0.6754, 0.73], ["O", "4c", 0.2362, 0.8381, 0.2745], ["O", "4c", 0.2386, 0.9861, 0.7286]], "relaxed_in": "r²SCAN+U (U = 2.4 eV on Ni)", "starting_structure": "a calculated one from the Open Quantum Materials Database"}, "ground_state": {"method": "r²SCAN+U", "program": "our DFT code", "energy_above_hull_meV_per_atom": 4, "magnetic_order": "none"}, "run_times": {"this_property": ["Our DFT code, r²SCAN+U single point with density of states (12 atoms, 6×6×6 k-mesh, 2,352-point k-mesh for the density of states): 61 s on 16 vCPUs (Intel Xeon)."]}}